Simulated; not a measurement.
{"formula": "Li2GeO3", "space_group": "Cmc2_1", "property": "the elastic constants, and the bulk, shear and Young's moduli", "method": {"name": "small strains, starting from the crystal as relaxed in AM05", "program": "VASP 6.6.1", "run_in": "AM05", "as_run": ["VASP strained the relaxed crystal, in AM05."], "in_general": "The cell is strained slightly along each independent direction, its atoms are relaxed, and the elastic constants are read from the stresses, in the ground state's own method and magnetic order. The moduli are Hill's means for a dense polycrystal at 0 K. They say how a perfect crystal gives at first, and nothing of when it yields or breaks. Our DFT code, VASP or ABINIT gives the forces and stresses, and our own scripts fit the constants to them. Outside our DFT code they also relax the atoms, and they correct VASP's stress for its cutoff."}, "notes": ["VASP strained the relaxed crystal, in AM05."], "values": {"bulk_modulus_in_GPa": 67, "shear_modulus_in_GPa": 42, "Young's_modulus_in_GPa": 103}, "structure": {"cell": {"a": 9.658, "b": 5.498, "c": 4.874}, "sites": [["Li", "8b", 0.1755, 0.1567, 0], ["Ge", "4a", 0, 0.3221, 0.4892], ["O", "4a", 0, 0.3662, 0.8602], ["O", "8b", 0.1527, 0.1828, 0.3982]], "relaxed_in": "AM05", "starting_structure": "a measured one from the Crystallography Open Database"}, "notes_on_the_results": {"notes": ["Elastic constants in GPa (atoms relaxed under strains of about 1%, x along a and y in the plane of a and b): C₁₁ = 125, C₁₂ = 40.0, C₁₃ = 42.2, C₂₂ = 111, C₂₃ = 39.4, C₃₃ = 122, C₄₄ = 52.1, C₅₅ = 43.2, C₆₆ = 35.2.", "A polycrystal, by Hill's mean: bulk modulus 66.8 GPa, shear modulus 41.6 GPa, Young's modulus 103 GPa, Poisson's ratio 0.24."]}, "run_times": {"this_calculation": ["The learned potential PET-OMat, finite-difference Hessian to precondition DFT's relaxation, 7 runs (12 atoms): 10 to 12 s each on 4 vCPUs (AMD EPYC), summing to 82 s.", "VASP, AM05 relaxation in a fixed cell for the elastic constants, 7 runs (12 atoms, 144 k-points): from 78 s (2 steps) to 2.3 min (3 steps) on 16 vCPUs, summing to 12 min.", "Together these used 3.3 vCPU-hours."]}}